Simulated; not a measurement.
{"formula": "Ga17Al12", "space_group": "I-43m", "property": "orbital make-up of the electronic states", "method": {"name": "r²SCAN, with Löwdin's projections of the states", "program": "our DFT code", "known_error": "In our tests on 61 crystals, our DFT code and VASP agreed within 0.05 eV on a centre and 1 point on a share nine times in ten, but another choice of orbitals often changes a share by 10 to 60% of itself, and typically moves a centre by 0.1 eV, or by 0.3 for an early metal's d and 0.7 for a metal's p."}, "notes": ["Our DFT code projects the states on free atoms' orbitals, made orthogonal by Löwdin's method, and our own script averages over energy, so counts and shares are approximate.", "A shell's centre is the mean energy of the middle 80% of its filled states, over all its element's atoms, and its marks are the means around their 10% and 90% points. Its count includes its share of the bonds, so a formally empty shell has one too.", "Energies are from the Fermi level, and states are counted down to −17 eV. A shell may have gaps between its marks, so its centre is a mean and needn't be a level. Weight in a distant band can pull a mark far out, and the centre too.", "Densities of states are of both spins, and are converged to about 5%, except beside narrow peaks and in dips. Those at the Fermi level are averaged over about 0.1 eV, so beside a steep edge they take in its tail.", "The rest of the states lies in shells that aren't named, such as most elements' outer s, or in no orbital, as between the atoms."], "structure": {"cell": {"a": 10.011}, "sites": [["Ga", "2a", 0, 0, 0], ["Ga", "8c", 0.1571, 0.1571, 0.1571], ["Ga", "24g", 0.1387, 0.1387, 0.4426], ["Al", "24g", 0.0967, 0.0967, 0.7084]], "relaxed_in": "r²SCAN", "starting_structure": "a calculated one from the Alexandria database"}, "values": {"filled_shells": {"Ga 4s": {"electrons_per_atom": 1.2, "centre_eV": -5.31, "lower_mark_eV": -10.0, "upper_mark_eV": -1.0}, "Ga 4p": {"electrons_per_atom": 1.9, "centre_eV": -4.27, "lower_mark_eV": -9.2, "upper_mark_eV": -0.7}, "Al 3p": {"electrons_per_atom": 2.0, "centre_eV": -4.6, "lower_mark_eV": -9.4, "upper_mark_eV": -0.9}}, "states_at_the_fermi_level_per_eV_per_atom": 0.36, "mean_states_per_eV_per_atom_in_ranges_from_the_fermi_level": {"−1.5 to 0 eV": 0.35, "−0.3 to 0 eV": 0.4, "0 to 0.3 eV": 0.37, "0 to 1.5 eV": 0.38}, "shares_at_the_fermi_level_percent": {"Ga 4p": 42, "Al 3p": 24, "Ga 4s": 19, "the rest": 15}, "states_at_the_fermi_level_per_eV_per_atom_of_its_element": {"Ga 4s": 0.12, "Ga 4p": 0.26, "Al 3p": 0.21}}, "ground_state": {"method": "r²SCAN", "program": "our DFT code", "energy_above_hull_meV_per_atom": 109, "magnetic_order": "none"}, "notes_on_the_results": {"notes": ["Within 1.5 eV of the Fermi level the density of states, per eV and atom and averaged over about 0.1 eV, is highest (0.42) at the upper end of that range. Within 1.5 eV of the Fermi level it is lowest (0.28) at −1.45 eV."]}, "run_times": {"this_property": ["Our DFT code, r²SCAN single point with density of states (29 atoms, 5×5×5 k-mesh, 10×10×10 k-mesh for the density of states): 50 s on 16 vCPUs (Intel Xeon)."]}}